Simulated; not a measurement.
{"material": "Mo on ZnS(110)", "family": "semiconductors under one contact", "design": {"semiconductor": "ZnS", "face": "(110)", "contact": "Mo"}, "name": "Mo on ZnS(110)", "semiconductor": "ZnS", "semiconductor_face": "(110)", "contact": "Mo", "contact_structure": "bcc", "contact_space_group": "Im-3m", "spin": "none, so any magnetic order is left out", "terminating_element": null, "segregated_element": null, "method": "Periodic cells of alternating semiconductor and contact, each with two interfaces and its own orientation of the contact, which takes the strain. The learned potential PET-MAD chose each cell's endings and arrangement. Our DFT code then relaxed all but the semiconductor's middle in r²SCAN (PAW, 480 eV). A barrier joins r²SCAN's Fermi level to the bulk's HSE06 band edges through the electrostatic potential in that middle, with spin–orbit coupling in the valence edge. It and the interface energy are means of the cell's two interfaces. The interface energy is against the bulk semiconductor and the strained contact, whose strain energy is the learned potential's, at the chemical potentials given, which are in the middle of any range that is left free, and against the pure element for any added atoms. That with no reservoir has each cell at the potentials that favour it least, of those that the two crystals allow. A relaxation has settled once its forces are under 0.12 eV/Å and the next step promises under 0.03 eV, or once they are under 0.35 eV/Å and two steps have gained under 0.03 eV.", "check_against_measurements": {"summary": "The calculated electron barriers were compared with 84 published values, for cleanly laid metals and a few silicides on 16 semiconductors, and their difference between two semiconductors under one contact was 0.42 eV off (root mean square), or 0.38 eV without two partly finished cases. Diamond, SiC, GaN and ZnO were then set aside, as their barriers had been 0.6 to 1.2 eV off in separate checks of changing the contact, and on the other eleven it was 0.30 eV off, against 0.58 eV for predicting none, with barriers that were 0.16 eV too low on average, and nearly 0.4 eV on ZnS, ZnTe and CdTe. The difference between two contacts on one III–V crystal was worse than predicting none, and so was that between two nitrides or other such compounds on Si or Ge. On Ge, counting a later comparison, six of the seven contacts that were calculated under 0.35 eV measure 0.49 to 0.60. The ordered alloys, InAs, GaSb, AlSb, AlP, BP, BAs, BeTe, CdSe, the polar faces of CdS, compound contacts on any of these but Si and Ge, hole barriers, interface energies and the effect of changing the face are unchecked.", "properties": {"electron barrier": {"bar": "missed, with an error in a change of 0.42 eV, against a bar of 0.40 and 1.50 for predicting no change, once two partly finished cases are counted", "least_change_taken_as_resolved": "0.45 eV"}}, "failed": {"a barrier's change between two contacts on one III–V crystal": "an error in a change of 0.22 eV, against a bar of 0.40 and 0.17 for predicting no change", "a barrier's change between two nitrides or other such compounds on Si or Ge": "an error in a change of 0.36 eV, against a bar of 0.40 and 0.26 for predicting no change"}}, "notes": ["every interface is clean and at 0 K; the search lets the outer 3 to 4 Å of each crystal mix, which for a reactive metal can take up most or all of the contact, as that may be only 11 Å thick", "the search is short and can miss the lowest arrangement, and the barriers have no image lowering or band bending", "the k-mesh is shifted to leave out the zone's centre, so states at a band's very edge aren't sampled; a negative barrier means that the Fermi level lies in the band, and its size is rough", "VASP supplied the band edges' small steps from the k-mesh to the true extrema, and the spin–orbit shift"], "caution": "Some of these results are doubtful; see the notes after them.", "electron_barrier_eV": 1.44, "hole_barrier_eV": 1.92, "hse06_band_gap_eV": 3.36, "interface_energy_J_per_m2": 1.21, "interface_energy_with_no_reservoir_J_per_m2": 2.38, "values_are": "means over the cells", "cells_without_a_result": 0, "barrier_standard_error_eV": 0.23, "barrier_standard_error_is": "from these cells' scatter", "chemical_potentials_against_the_elements_eV": {"Zn": -0.98, "S": -0.98, "Mo": 0.0}, "cells": [{"contact_face": "(110)", "contact_strains_percent": [-1.3, -1.3], "area_angstrom2": 41.1, "formula": "Mo36S29Zn22", "electron_barrier_eV": 1.75, "hole_barrier_eV": 1.6, "interface_energy_J_per_m2": 1.23, "k_mesh": [6, 4, 1], "largest_force_eV_per_angstrom": 0.088, "relaxation_settled": true, "thickest_mixed_layer_angstrom": 0.0, "contact_atoms": 36, "contact_atoms_over_3.6_angstrom_from_the_semiconductors": 24, "structure_from_the_learned_potential": {"lattice_angstrom": [[0.0, 5.388, 0.0], [-7.62, 0.0, 0.0], [2.55, 1.461, 40.454]], "species": ["Mo", "Mo", "Mo", "Mo", "Mo", "Mo", "Mo", "Mo", "Mo", "Mo", "Mo", "Mo", "S", "S", "S", "S", "S", "S", "Zn", "Zn", "Zn", "Zn", "S", "S", "S", "S", "Zn", "Zn", "S", "S", "Zn", "Zn", "S", "S", "Zn", "Zn", "S", "S", "Zn", "Zn", "S", "S", "Zn", "Zn", "S", "S", "Zn", "Zn", "S", "S", "Zn", "Zn", "S", "S", "Zn", "Zn", "Zn", "Zn", "S", "S", "S", "S", "S", "Mo", "Mo", "Mo", "Mo", "Mo", "Mo", "Mo", "Mo", "Mo", "Mo", "Mo", "Mo", "Mo", "Mo", "Mo", "Mo", "Mo", "Mo", "Mo", "Mo", "Mo", "Mo", "Mo", "Mo"], "cartesian_positions_angstrom": [[-5.862, 5.16, -16.846], [-5.905, 2.52, -16.844], [-0.81, 1.556, -16.81], [-3.324, 3.416, -16.774], [-0.804, 4.255, -16.745], [-3.326, 0.677, -16.736], [-4.702, 1.66, -14.775], [-7.023, 0.585, -14.575], [-7.163, 3.277, -14.547], [-2.137, 2.476, -14.445], [-1.998, 5.205, -14.398], [-4.504, 4.356, -14.327], [-3.622, 0.956, -12.882], [-0.472, 1.74, -12.831], [-6.297, 4.521, -12.741], [-2.793, 3.773, -12.619], [-5.716, 1.428, -9.664], [-1.912, 1.419, -9.634], [-7.619, 0.357, -9.128], [-3.82, 0.354, -9.115], [-5.717, 2.682, -7.715], [-1.906, 2.685, -7.699], [0.0, 4.04, -7.616], [-3.814, 4.037, -7.607], [-5.716, 1.367, -5.74], [-1.905, 1.364, -5.733], [-3.812, 0.01, -5.697], [0.001, 0.007, -5.7], [-3.81, 4.041, -3.81], [0.0, 4.041, -3.81], [-1.905, 2.694, -3.81], [-5.715, 2.694, -3.81], [-1.905, 1.347, -1.905], [-5.715, 1.347, -1.905], [0.0, 0.0, -1.905], [-3.81, 0.0, -1.905], [0.0, 4.041, 0.0], [-3.81, 4.041, 0.0], [-5.715, 2.694, 0.0], [-1.905, 2.694, 0.0], [-5.715, 1.347, 1.905], [-1.905, 1.347, 1.905], [-3.81, 0.0, 1.905], [0.0, 0.0, 1.905], [-3.81, 4.041, 3.81], [0.0, 4.041, 3.81], [-1.905, 2.694, 3.81], [-5.715, 2.694, 3.81], [-1.905, 1.367, 5.738], [-5.714, 1.363, 5.734], [-0.001, 0.008, 5.7], [-3.808, 0.008, 5.701], [0.0, 4.036, 7.61], [-3.81, 4.038, 7.614], [-5.714, 2.683, 7.703], [-1.907, 2.681, 7.712], [0.001, 0.36, 9.112], [-3.812, 0.356, 9.125], [-5.716, 1.43, 9.642], [-1.905, 1.419, 9.65], [-4.264, 5.34, 12.849], [-7.443, 0.754, 12.859], [-2.044, 3.054, 12.934], [-3.283, 1.34, 14.586], [-0.804, 4.753, 14.593], [-5.854, 0.344, 14.592], [-3.376, 4.012, 14.656], [-0.718, 2.085, 14.658], [-5.853, 3.042, 14.744], [-4.583, 2.149, 16.829], [-7.127, 3.939, 16.833], [-2.046, 0.35, 16.847], [-7.134, 1.216, 16.919], [-4.579, 4.87, 16.919], [-2.045, 3.042, 16.928], [-3.321, 1.248, 19.159], [-3.321, 3.947, 19.135], [-5.861, 3.044, 19.156], [-0.779, 2.144, 19.135], [-5.863, 0.35, 19.138], [-0.777, 4.838, 19.156], [-4.599, 2.137, 21.412], [-4.6, 4.835, 21.414], [-7.137, 3.937, 21.421], [-2.041, 3.052, 21.392], [-7.134, 1.24, 21.406], [-2.042, 0.362, 21.403]]}, "structure_relaxed_in_r2scan": {"lattice_angstrom": [[0.0, 5.388, 0.0], [-7.62, 0.0, 0.0], [2.699, 1.535, 40.533]], "species": ["Mo", "Mo", "Mo", "Mo", "Mo", "Mo", "Mo", "Mo", "Mo", "Mo", "Mo", "Mo", "S", "S", "S", "S", "S", "S", "Zn", "Zn", "Zn", "Zn", "S", "S", "S", "S", "Zn", "Zn", "S", "S", "Zn", "Zn", "S", "S", "Zn", "Zn", "S", "S", "Zn", "Zn", "S", "S", "Zn", "Zn", "S", "S", "Zn", "Zn", "S", "S", "Zn", "Zn", "S", "S", "Zn", "Zn", "Zn", "Zn", "S", "S", "S", "S", "S", "Mo", "Mo", "Mo", "Mo", "Mo", "Mo", "Mo", "Mo", "Mo", "Mo", "Mo", "Mo", "Mo", "Mo", "Mo", "Mo", "Mo", "Mo", "Mo", "Mo", "Mo", "Mo", "Mo", "Mo"], "cartesian_positions_angstrom": [[-6.025, 5.074, -16.935], [-6.051, 2.375, -16.927], [-0.955, 1.494, -16.93], [-3.475, 3.267, -16.916], [-0.951, 4.182, -16.89], [-3.496, 0.583, -16.857], [-4.797, 1.4, -14.681], [-7.378, 0.642, -14.671], [-7.21, 3.353, -14.704], [-2.157, 2.426, -14.483], [-2.211, 5.119, -14.638], [-4.667, 3.976, -14.648], [-3.32, 1.112, -12.927], [-0.366, 2.103, -12.864], [-6.171, 4.851, -12.991], [-3.064, 3.852, -12.825], [-5.7, 1.44, -9.66], [-1.895, 1.43, -9.63], [-7.601, 0.366, -9.114], [-3.803, 0.358, -9.113], [-5.706, 2.688, -7.709], [-1.895, 2.693, -7.695], [0.012, 4.042, -7.608], [-3.803, 4.039, -7.604], [-5.711, 1.366, -5.736], [-1.9, 1.364, -5.731], [-3.806, 0.013, -5.692], [0.006, 0.012, -5.693], [-3.81, 4.041, -3.81], [0.0, 4.041, -3.81], [-1.905, 2.694, -3.81], [-5.715, 2.694, -3.81], [-1.905, 1.347, -1.905], [-5.715, 1.347, -1.905], [0.0, 0.0, -1.905], [-3.81, 0.0, -1.905], [0.0, 4.041, 0.0], [-3.81, 4.041, 0.0], [-5.715, 2.694, 0.0], [-1.905, 2.694, 0.0], [-5.715, 1.347, 1.905], [-1.905, 1.347, 1.905], [-3.81, 0.0, 1.905], [0.0, 0.0, 1.905], [-3.81, 4.041, 3.81], [0.0, 4.041, 3.81], [-1.905, 2.694, 3.81], [-5.715, 2.694, 3.81], [-1.904, 1.368, 5.735], [-5.714, 1.365, 5.732], [-0.001, 0.013, 5.694], [-3.807, 0.013, 5.695], [0.003, 4.043, 7.609], [-3.807, 4.043, 7.609], [-5.711, 2.693, 7.695], [-1.904, 2.69, 7.708], [0.01, 0.366, 9.118], [-3.812, 0.356, 9.128], [-5.709, 1.45, 9.645], [-1.902, 1.424, 9.645], [-4.303, 5.271, 12.832], [-7.438, 0.76, 12.841], [-2.04, 3.049, 12.889], [-3.316, 1.3, 14.554], [-0.81, 4.738, 14.564], [-5.869, 0.32, 14.576], [-3.365, 3.967, 14.634], [-0.77, 2.066, 14.631], [-5.875, 3.009, 14.676], [-4.611, 2.123, 16.794], [-7.142, 3.915, 16.799], [-2.065, 0.326, 16.805], [-7.14, 1.201, 16.902], [-4.602, 4.831, 16.899], [-2.063, 3.017, 16.901], [-3.326, 1.221, 19.121], [-3.334, 3.916, 19.088], [-5.867, 3.028, 19.133], [-0.79, 2.128, 19.089], [-5.875, 0.331, 19.082], [-0.799, 4.814, 19.12], [-4.608, 2.123, 21.346], [-4.587, 4.822, 21.389], [-7.142, 3.911, 21.368], [-2.053, 3.021, 21.365], [-7.134, 1.214, 21.368], [-2.051, 0.336, 21.359]]}}, {"contact_face": "(110)", "contact_strains_percent": [4.7, 4.7], "area_angstrom2": 61.6, "formula": "Mo56S43Zn34", "electron_barrier_eV": 1.58, "hole_barrier_eV": 1.78, "interface_energy_J_per_m2": 1.04, "rough_electron_barriers_at_the_semiconductors_upper_and_lower_faces_from_the_field_in_its_middle_eV": [1.37, 1.78], "k_mesh": [4, 4, 1], "largest_force_eV_per_angstrom": 0.304, "relaxation_settled": true, "thickest_mixed_layer_angstrom": 0.0, "contact_atoms": 56, "contact_atoms_over_3.6_angstrom_from_the_semiconductors": 40, "structure_from_the_learned_potential": {"lattice_angstrom": [[3.81, 5.388, 0.0], [-7.62, 5.388, 0.0], [-3.594, 3.641, 41.21]], "species": ["Mo", "Mo", "Mo", "Mo", "Mo", "Mo", "Mo", "Mo", "Mo", "Mo", "Mo", "Mo", "Mo", "Mo", "Mo", "Mo", "S", "S", "S", "S", "S", "S", "S", "S", "Zn", "Zn", "Zn", "Zn", "Zn", "Zn", "S", "S", "S", "S", "S", "S", "Zn", "Zn", "Zn", "S", "S", "S", "Zn", "Zn", "Zn", "S", "S", "S", "Zn", "Zn", "Zn", "S", "S", "S", "Zn", "Zn", "Zn", "S", "S", "S", "Zn", "Zn", "Zn", "S", "S", "S", "Zn", "Zn", "Zn", "S", "S", "S", "Zn", "Zn", "Zn", "S", "S", "S", "Zn", "Zn", "Zn", "Zn", "Zn", "Zn", "S", "S", "S", "Zn", "S", "S", "S", "S", "S", "Mo", "Mo", "Mo", "Mo", "Mo", "Mo", "Mo", "Mo", "Mo", "Mo", "Mo", "Mo", "Mo", "Mo", "Mo", "Mo", "Mo", "Mo", "Mo", "Mo", "Mo", "Mo", "Mo", "Mo", "Mo", "Mo", "Mo", "Mo", "Mo", "Mo", "Mo", "Mo", "Mo", "Mo", "Mo", "Mo", "Mo", "Mo", "Mo", "Mo"], "cartesian_positions_angstrom": [[-3.832, 7.033, -16.662], [2.836, 4.34, -16.612], [0.921, 1.638, -16.612], [-2.887, 4.332, -16.614], [-0.971, 7.037, -16.616], [-1.928, 9.727, -16.582], [-0.024, 4.339, -16.507], [1.882, 7.034, -16.483], [-4.726, 5.768, -14.559], [-2.932, 8.306, -14.563], [0.936, 5.668, -14.465], [-1.994, 5.734, -14.473], [-0.98, 3.006, -14.464], [-5.674, 8.323, -14.47], [-3.718, 10.978, -14.375], [-0.146, 8.47, -14.376], [-1.926, 9.727, -12.91], [0.42, 2.028, -12.825], [-0.473, 6.641, -12.827], [-2.363, 4.018, -12.805], [2.312, 4.651, -12.804], [1.904, 6.826, -9.665], [-5.703, 6.809, -9.646], [-1.918, 6.825, -9.624], [-0.003, 0.368, -9.137], [-0.002, 5.768, -9.122], [-3.81, 5.739, -9.1], [-1.898, 2.687, -7.714], [-5.71, 8.076, -7.71], [-1.915, 8.08, -7.688], [0.005, 4.045, -7.623], [-3.814, 9.44, -7.617], [-3.81, 4.03, -7.6], [-1.904, 6.752, -5.73], [-5.714, 6.756, -5.738], [-1.905, 1.369, -5.741], [-3.81, 5.399, -5.695], [-7.621, 5.4, -5.698], [0.003, 5.395, -5.702], [-3.81, 4.041, -3.81], [-3.81, 9.429, -3.81], [0.0, 4.041, -3.81], [-1.905, 8.082, -3.81], [-5.715, 8.082, -3.81], [-1.905, 2.694, -3.81], [-1.905, 6.735, -1.905], [-5.715, 6.735, -1.905], [-1.905, 1.347, -1.905], [-3.81, 5.388, -1.905], [-3.81, 10.776, -1.905], [0.0, 5.388, -1.905], [-3.81, 4.041, 0.0], [-3.81, 9.429, 0.0], [0.0, 4.041, 0.0], [-1.905, 8.082, 0.0], [-5.715, 8.082, 0.0], [-1.905, 2.694, 0.0], [-1.905, 6.735, 1.905], [-5.715, 6.735, 1.905], [-1.905, 1.347, 1.905], [-3.81, 5.388, 1.905], [-7.62, 5.388, 1.905], [0.0, 5.388, 1.905], [-3.81, 4.041, 3.81], [-3.81, 9.429, 3.81], [0.0, 4.041, 3.81], [-1.905, 8.082, 3.81], [-5.715, 8.082, 3.81], [-1.905, 2.694, 3.81], [-1.901, 6.74, 5.704], [-5.718, 6.736, 5.739], [-1.906, 1.334, 5.689], [-3.803, 5.388, 5.711], [-7.625, 5.368, 5.75], [-0.002, 5.381, 5.71], [-3.802, 4.044, 7.632], [-0.02, 4.026, 7.629], [-3.796, 9.426, 7.705], [-5.72, 8.129, 7.612], [-1.902, 2.648, 7.613], [-1.893, 8.067, 7.624], [-3.729, 5.645, 9.278], [-0.009, 5.625, 9.283], [-0.083, 0.041, 9.593], [1.9, 6.753, 9.485], [-1.876, 6.842, 9.546], [-5.754, 6.738, 9.538], [-5.756, 7.487, 11.691], [-3.774, 10.128, 12.077], [0.566, 4.929, 12.129], [-3.411, 5.748, 12.194], [-1.249, 2.362, 12.25], [-0.817, 8.038, 12.366], [0.92, 6.762, 13.753], [-5.492, 9.349, 13.717], [-7.438, 6.591, 13.769], [-1.848, 6.5, 13.893], [-0.738, 3.976, 13.91], [-3.517, 4.09, 13.925], [-4.682, 6.713, 13.974], [-2.508, 9.223, 13.908], [-4.574, 10.684, 15.885], [-3.609, 8.006, 15.958], [-5.531, 5.27, 15.963], [0.211, 5.3, 15.997], [-6.511, 8.005, 15.979], [-1.715, 2.575, 16.007], [-0.727, 7.957, 16.019], [-2.666, 5.292, 16.077], [-0.756, 3.936, 18.151], [-7.412, 6.63, 18.125], [-4.58, 6.642, 18.158], [-3.627, 3.936, 18.159], [1.171, 6.617, 18.122], [-5.52, 9.314, 18.127], [-2.677, 9.337, 18.144], [-1.71, 6.644, 18.156], [-1.705, 2.591, 20.299], [-4.568, 10.672, 20.297], [-5.523, 5.289, 20.312], [-0.757, 7.979, 20.302], [0.196, 5.282, 20.308], [-6.475, 7.98, 20.289], [-3.618, 7.981, 20.31], [-2.666, 5.286, 20.303], [1.146, 6.633, 22.436], [-5.502, 9.312, 22.468], [-2.662, 9.326, 22.46], [-1.733, 6.643, 22.471], [-0.757, 3.938, 22.436], [-7.416, 6.624, 22.48], [-4.572, 6.633, 22.459], [-3.627, 3.946, 22.481]]}, "structure_relaxed_in_r2scan": {"lattice_angstrom": [[3.81, 5.388, 0.0], [-7.62, 5.388, 0.0], [-3.592, 3.633, 41.118]], "species": ["Mo", "Mo", "Mo", "Mo", "Mo", "Mo", "Mo", "Mo", "Mo", "Mo", "Mo", "Mo", "Mo", "Mo", "Mo", "Mo", "S", "S", "S", "S", "S", "S", "S", "S", "Zn", "Zn", "Zn", "Zn", "Zn", "Zn", "S", "S", "S", "S", "S", "S", "Zn", "Zn", "Zn", "S", "S", "S", "Zn", "Zn", "Zn", "S", "S", "S", "Zn", "Zn", "Zn", "S", "S", "S", "Zn", "Zn", "Zn", "S", "S", "S", "Zn", "Zn", "Zn", "S", "S", "S", "Zn", "Zn", "Zn", "S", "S", "S", "Zn", "Zn", "Zn", "S", "S", "S", "Zn", "Zn", "Zn", "Zn", "Zn", "Zn", "S", "S", "S", "Zn", "S", "S", "S", "S", "S", "Mo", "Mo", "Mo", "Mo", "Mo", "Mo", "Mo", "Mo", "Mo", "Mo", "Mo", "Mo", "Mo", "Mo", "Mo", "Mo", "Mo", "Mo", "Mo", "Mo", "Mo", "Mo", "Mo", "Mo", "Mo", "Mo", "Mo", "Mo", "Mo", "Mo", "Mo", "Mo", "Mo", "Mo", "Mo", "Mo", "Mo", "Mo", "Mo", "Mo"], "cartesian_positions_angstrom": [[-3.817, 7.04, -16.663], [2.87, 4.321, -16.602], [0.952, 1.622, -16.623], [-2.898, 4.344, -16.613], [-0.985, 7.047, -16.617], [-1.914, 9.737, -16.601], [-0.003, 4.335, -16.518], [1.898, 7.027, -16.521], [-4.683, 5.824, -14.552], [-2.968, 8.224, -14.535], [0.946, 5.678, -14.493], [-1.961, 5.712, -14.468], [-0.984, 3.006, -14.491], [-5.678, 8.33, -14.464], [-3.743, 11.011, -14.395], [-0.079, 8.443, -14.404], [-1.923, 9.734, -12.987], [0.413, 2.044, -12.836], [-0.454, 6.646, -12.834], [-2.35, 4.009, -12.805], [2.32, 4.666, -12.818], [1.9, 6.831, -9.659], [-5.71, 6.812, -9.64], [-1.926, 6.826, -9.629], [-0.009, 0.361, -9.131], [-0.008, 5.758, -9.132], [-3.815, 5.733, -9.095], [-1.904, 2.688, -7.711], [-5.719, 8.079, -7.708], [-1.92, 8.078, -7.692], [-0.003, 4.047, -7.616], [-3.819, 9.436, -7.607], [-3.815, 4.028, -7.592], [-1.907, 6.752, -5.726], [-5.717, 6.758, -5.732], [-1.906, 1.369, -5.734], [-3.813, 5.402, -5.693], [-7.622, 5.403, -5.696], [-0.0, 5.399, -5.7], [-3.81, 4.041, -3.81], [-3.81, 9.429, -3.81], [0.0, 4.041, -3.81], [-1.905, 8.082, -3.81], [-5.715, 8.082, -3.81], [-1.905, 2.694, -3.81], [-1.905, 6.735, -1.905], [-5.715, 6.735, -1.905], [-1.905, 1.347, -1.905], [-3.81, 5.388, -1.905], [-3.81, 10.776, -1.905], [0.0, 5.388, -1.905], [-3.81, 4.041, 0.0], [-3.81, 9.429, 0.0], [0.0, 4.041, 0.0], [-1.905, 8.082, 0.0], [-5.715, 8.082, 0.0], [-1.905, 2.694, 0.0], [-1.905, 6.735, 1.905], [-5.715, 6.735, 1.905], [-1.905, 1.347, 1.905], [-3.81, 5.388, 1.905], [-7.62, 5.388, 1.905], [0.0, 5.388, 1.905], [-3.81, 4.041, 3.81], [-3.81, 9.429, 3.81], [0.0, 4.041, 3.81], [-1.905, 8.082, 3.81], [-5.715, 8.082, 3.81], [-1.905, 2.694, 3.81], [-1.907, 6.743, 5.703], [-5.719, 6.735, 5.738], [-1.913, 1.336, 5.691], [-3.806, 5.387, 5.711], [-7.63, 5.377, 5.737], [-0.01, 5.388, 5.695], [-3.815, 4.051, 7.637], [-0.032, 4.011, 7.594], [-3.81, 9.426, 7.681], [-5.728, 8.121, 7.616], [-1.922, 2.651, 7.617], [-1.903, 8.073, 7.622], [-3.75, 5.638, 9.3], [-0.039, 5.646, 9.191], [-0.094, 0.074, 9.527], [1.869, 6.756, 9.493], [-1.894, 6.847, 9.54], [-5.765, 6.761, 9.561], [-5.803, 7.503, 11.727], [-3.758, 10.122, 12.15], [0.613, 4.918, 12.208], [-3.421, 5.734, 12.207], [-1.201, 2.338, 12.304], [-0.78, 8.012, 12.409], [0.949, 6.766, 13.784], [-5.456, 9.339, 13.776], [-7.422, 6.571, 13.832], [-1.871, 6.504, 13.937], [-0.76, 3.976, 13.951], [-3.555, 4.105, 13.987], [-4.683, 6.723, 13.977], [-2.492, 9.211, 13.973], [-4.616, 10.703, 15.924], [-3.608, 7.998, 15.995], [-5.524, 5.272, 16.006], [0.216, 5.308, 16.036], [-6.518, 8.011, 16.03], [-1.712, 2.586, 16.057], [-0.702, 7.938, 16.096], [-2.653, 5.284, 16.102], [-0.751, 3.951, 18.169], [-7.394, 6.606, 18.138], [-4.553, 6.633, 18.164], [-3.626, 3.947, 18.185], [1.184, 6.609, 18.15], [-5.494, 9.31, 18.132], [-2.684, 9.344, 18.131], [-1.722, 6.635, 18.172], [-1.684, 2.581, 20.256], [-4.561, 10.662, 20.276], [-5.514, 5.284, 20.296], [-0.755, 7.973, 20.264], [0.223, 5.278, 20.266], [-6.468, 7.972, 20.244], [-3.606, 7.978, 20.289], [-2.652, 5.272, 20.288], [1.147, 6.632, 22.376], [-5.489, 9.305, 22.395], [-2.649, 9.317, 22.406], [-1.714, 6.629, 22.392], [-0.725, 3.926, 22.377], [-7.404, 6.615, 22.407], [-4.562, 6.643, 22.395], [-3.616, 3.929, 22.402]]}}, {"contact_face": "(100)", "contact_strains_percent": [4.7, -1.3], "area_angstrom2": 61.6, "formula": "Mo51S41Zn33", "electron_barrier_eV": 0.99, "hole_barrier_eV": 2.36, "interface_energy_J_per_m2": 1.37, "rough_electron_barriers_at_the_semiconductors_upper_and_lower_faces_from_the_field_in_its_middle_eV": [0.94, 1.05], "k_mesh": [4, 4, 1], "largest_force_eV_per_angstrom": 0.061, "relaxation_settled": true, "thickest_mixed_layer_angstrom": 0.9, "contact_atoms": 51, "contact_atoms_over_3.6_angstrom_from_the_semiconductors": 29, "structure_from_the_learned_potential": {"lattice_angstrom": [[3.81, 5.388, 0.0], [-7.62, 5.388, 0.0], [1.372, 2.556, 36.691]], "species": ["Mo", "Mo", "Mo", "Mo", "Mo", "Mo", "Mo", "Mo", "Mo", "Mo", "Mo", "Mo", "Mo", "Mo", "Mo", "Mo", "Mo", "S", "S", "S", "S", "S", "S", "S", "Zn", "Zn", "Zn", "Zn", "Zn", "Zn", "S", "S", "S", "S", "S", "S", "Zn", "Zn", "Zn", "S", "S", "S", "Zn", "Zn", "Zn", "S", "S", "S", "Zn", "Zn", "Zn", "S", "S", "S", "Zn", "Zn", "Zn", "S", "S", "S", "Zn", "Zn", "Zn", "S", "S", "S", "Zn", "Zn", "Zn", "S", "S", "S", "Zn", "Zn", "Zn", "S", "S", "S", "Zn", "Zn", "Zn", "Zn", "Zn", "Zn", "S", "S", "S", "S", "S", "S", "Mo", "Mo", "Mo", "Mo", "S", "Mo", "Mo", "Mo", "Mo", "Mo", "Mo", "Mo", "Mo", "Mo", "Mo", "Mo", "Mo", "Mo", "Mo", "Mo", "Mo", "Mo", "Mo", "Mo", "Mo", "Mo", "Mo", "Mo", "Mo", "Mo", "Mo", "Mo", "Mo", "Mo", "Mo"], "cartesian_positions_angstrom": [[-4.377, 4.692, -15.364], [-6.867, 6.55, -15.361], [-4.928, 9.228, -15.34], [0.11, 5.648, -15.356], [-1.781, 2.971, -15.351], [-2.427, 7.419, -15.337], [-0.215, 7.911, -13.886], [0.374, 3.349, -13.846], [-2.755, 9.707, -13.777], [-4.693, 6.96, -13.728], [2.344, 6.066, -13.731], [-2.122, 5.17, -13.745], [2.554, 3.76, -12.317], [0.112, 5.717, -12.333], [-6.735, 6.578, -12.198], [-1.627, 2.682, -12.177], [-2.3, 7.528, -12.124], [-3.699, 5.63, -11.99], [-0.08, 7.997, -11.481], [0.404, 3.634, -11.22], [-3.018, 9.668, -11.248], [2.028, 6.802, -9.633], [-5.696, 6.82, -9.559], [-1.971, 6.711, -9.554], [0.053, 5.555, -9.401], [-3.875, 5.463, -9.4], [-7.551, 5.535, -9.217], [-1.922, 8.04, -7.649], [-1.867, 2.707, -7.681], [-5.74, 8.118, -7.636], [0.006, 4.098, -7.622], [-3.822, 3.986, -7.652], [-3.805, 9.406, -7.549], [-1.916, 6.726, -5.723], [-5.708, 6.746, -5.74], [-1.896, 1.377, -5.748], [-3.816, 5.368, -5.728], [-7.616, 5.415, -5.671], [0.008, 5.414, -5.688], [-3.81, 4.041, -3.81], [-3.81, 9.429, -3.81], [0.0, 4.041, -3.81], [-1.905, 8.082, -3.81], [-5.715, 8.082, -3.81], [-1.905, 2.694, -3.81], [-1.905, 6.735, -1.905], [-5.715, 6.735, -1.905], [-1.905, 1.347, -1.905], [-3.81, 5.388, -1.905], [-3.81, 10.776, -1.905], [0.0, 5.388, -1.905], [-3.81, 4.041, 0.0], [-3.81, 9.429, 0.0], [0.0, 4.041, 0.0], [-1.905, 8.082, 0.0], [-5.715, 8.082, 0.0], [-1.905, 2.694, 0.0], [-1.905, 6.735, 1.905], [-5.715, 6.735, 1.905], [-1.905, 1.347, 1.905], [-3.81, 5.388, 1.905], [-7.62, 5.388, 1.905], [0.0, 5.388, 1.905], [-3.81, 4.041, 3.81], [-3.81, 9.429, 3.81], [0.0, 4.041, 3.81], [-1.905, 8.082, 3.81], [-5.715, 8.082, 3.81], [-1.905, 2.694, 3.81], [-1.923, 6.758, 5.785], [-5.695, 6.751, 5.737], [-1.908, 1.358, 5.734], [-3.811, 5.373, 5.73], [-7.603, 5.409, 5.682], [-0.016, 5.429, 5.654], [-0.007, 3.988, 7.488], [-3.774, 9.483, 7.604], [-3.84, 4.023, 7.672], [-5.655, 8.109, 7.634], [-1.936, 2.678, 7.659], [-1.93, 8.055, 7.753], [0.028, 5.402, 9.239], [-7.55, 5.6, 9.386], [-3.89, 5.355, 9.551], [1.842, 6.743, 9.597], [-5.624, 6.898, 9.624], [-1.896, 6.629, 9.755], [-0.131, 3.622, 10.867], [-3.509, 9.321, 11.031], [-3.838, 4.03, 11.576], [-5.559, 8.411, 11.748], [-2.079, 2.482, 11.92], [-2.823, 7.273, 12.05], [-0.404, 5.624, 12.114], [0.179, 1.064, 12.638], [-0.742, 7.87, 13.426], [-3.37, 9.502, 13.443], [-2.646, 5.017, 13.481], [-0.079, 3.362, 13.475], [1.704, 5.878, 13.537], [-5.119, 6.827, 13.573], [2.152, 3.654, 15.048], [-2.937, 7.283, 15.075], [-2.302, 2.815, 15.05], [-0.416, 5.517, 15.106], [-4.882, 4.566, 15.084], [0.212, 0.981, 15.159], [-5.189, 6.835, 16.655], [-2.639, 5.051, 16.618], [-0.118, 3.239, 16.649], [-3.286, 9.533, 16.638], [-0.732, 7.748, 16.603], [1.803, 5.945, 16.641], [0.21, 0.999, 18.235], [-4.864, 4.6, 18.212], [-2.329, 2.797, 18.198], [2.116, 3.694, 18.196], [-2.958, 7.292, 18.202], [-0.424, 5.49, 18.21], [1.79, 5.935, 19.76], [-3.273, 9.545, 19.797], [-0.736, 7.748, 19.784], [-0.112, 3.237, 19.802], [-5.191, 6.836, 19.783], [-2.648, 5.04, 19.75]]}, "structure_relaxed_in_r2scan": {"lattice_angstrom": [[3.81, 5.388, 0.0], [-7.62, 5.388, 0.0], [1.341, 2.571, 36.622]], "species": ["Mo", "Mo", "Mo", "Mo", "Mo", "Mo", "Mo", "Mo", "Mo", "Mo", "Mo", "Mo", "Mo", "Mo", "Mo", "Mo", "Mo", "S", "S", "S", "S", "S", "S", "S", "Zn", "Zn", "Zn", "Zn", "Zn", "Zn", "S", "S", "S", "S", "S", "S", "Zn", "Zn", "Zn", "S", "S", "S", "Zn", "Zn", "Zn", "S", "S", "S", "Zn", "Zn", "Zn", "S", "S", "S", "Zn", "Zn", "Zn", "S", "S", "S", "Zn", "Zn", "Zn", "S", "S", "S", "Zn", "Zn", "Zn", "S", "S", "S", "Zn", "Zn", "Zn", "S", "S", "S", "Zn", "Zn", "Zn", "Zn", "Zn", "Zn", "S", "S", "S", "S", "S", "S", "Mo", "Mo", "Mo", "Mo", "S", "Mo", "Mo", "Mo", "Mo", "Mo", "Mo", "Mo", "Mo", "Mo", "Mo", "Mo", "Mo", "Mo", "Mo", "Mo", "Mo", "Mo", "Mo", "Mo", "Mo", "Mo", "Mo", "Mo", "Mo", "Mo", "Mo", "Mo", "Mo", "Mo", "Mo"], "cartesian_positions_angstrom": [[-4.356, 4.687, -15.322], [-6.855, 6.524, -15.349], [-4.915, 9.234, -15.327], [0.138, 5.65, -15.357], [-1.748, 2.981, -15.322], [-2.423, 7.388, -15.294], [-0.156, 7.934, -13.874], [0.404, 3.336, -13.846], [-2.732, 9.648, -13.793], [-4.671, 6.95, -13.747], [2.367, 6.05, -13.789], [-2.07, 5.202, -13.74], [2.478, 3.74, -12.315], [0.278, 5.788, -12.293], [-6.69, 6.662, -12.176], [-1.58, 2.58, -12.179], [-2.195, 7.494, -12.116], [-3.669, 5.666, -11.993], [-0.024, 8.052, -11.47], [0.333, 3.703, -11.146], [-3.072, 9.659, -11.299], [2.021, 6.752, -9.616], [-5.721, 6.8, -9.575], [-1.967, 6.732, -9.508], [0.014, 5.534, -9.407], [-3.868, 5.479, -9.437], [-7.564, 5.473, -9.253], [-1.918, 8.053, -7.625], [-1.887, 2.69, -7.698], [-5.758, 8.107, -7.651], [-0.01, 4.083, -7.596], [-3.823, 4.002, -7.661], [-3.818, 9.39, -7.532], [-1.916, 6.724, -5.704], [-5.716, 6.74, -5.734], [-1.906, 1.376, -5.737], [-3.819, 5.366, -5.742], [-7.628, 5.415, -5.68], [0.004, 5.41, -5.69], [-3.81, 4.041, -3.81], [-3.81, 9.429, -3.81], [0.0, 4.041, -3.81], [-1.905, 8.082, -3.81], [-5.715, 8.082, -3.81], [-1.905, 2.694, -3.81], [-1.905, 6.735, -1.905], [-5.715, 6.735, -1.905], [-1.905, 1.347, -1.905], [-3.81, 5.388, -1.905], [-3.81, 10.776, -1.905], [0.0, 5.388, -1.905], [-3.81, 4.041, 0.0], [-3.81, 9.429, 0.0], [0.0, 4.041, 0.0], [-1.905, 8.082, 0.0], [-5.715, 8.082, 0.0], [-1.905, 2.694, 0.0], [-1.905, 6.735, 1.905], [-5.715, 6.735, 1.905], [-1.905, 1.347, 1.905], [-3.81, 5.388, 1.905], [-7.62, 5.388, 1.905], [0.0, 5.388, 1.905], [-3.81, 4.041, 3.81], [-3.81, 9.429, 3.81], [0.0, 4.041, 3.81], [-1.905, 8.082, 3.81], [-5.715, 8.082, 3.81], [-1.905, 2.694, 3.81], [-1.916, 6.753, 5.772], [-5.691, 6.745, 5.726], [-1.902, 1.352, 5.716], [-3.807, 5.37, 5.738], [-7.599, 5.406, 5.689], [-0.008, 5.429, 5.658], [0.005, 3.99, 7.478], [-3.766, 9.471, 7.597], [-3.828, 4.031, 7.672], [-5.651, 8.102, 7.64], [-1.926, 2.686, 7.648], [-1.912, 8.053, 7.755], [0.031, 5.392, 9.248], [-7.543, 5.582, 9.395], [-3.866, 5.364, 9.587], [1.865, 6.728, 9.547], [-5.627, 6.89, 9.624], [-1.886, 6.651, 9.72], [-0.15, 3.67, 10.932], [-3.508, 9.313, 11.061], [-3.81, 4.02, 11.555], [-5.539, 8.419, 11.764], [-2.096, 2.448, 11.915], [-2.732, 7.296, 12.094], [-0.363, 5.738, 12.124], [0.147, 1.095, 12.621], [-0.753, 7.98, 13.434], [-3.4, 9.538, 13.466], [-2.716, 4.995, 13.518], [-0.115, 3.381, 13.447], [1.663, 5.88, 13.514], [-5.086, 6.889, 13.569], [2.131, 3.684, 15.047], [-2.949, 7.319, 15.088], [-2.33, 2.845, 15.053], [-0.468, 5.535, 15.117], [-4.895, 4.616, 15.104], [0.193, 1.024, 15.131], [-5.238, 6.858, 16.646], [-2.691, 5.082, 16.633], [-0.15, 3.287, 16.592], [-3.326, 9.546, 16.635], [-0.766, 7.776, 16.605], [1.772, 5.973, 16.589], [0.202, 1.019, 18.195], [-4.876, 4.609, 18.198], [-2.328, 2.819, 18.166], [2.107, 3.726, 18.162], [-2.963, 7.312, 18.185], [-0.426, 5.517, 18.186], [1.769, 5.921, 19.724], [-3.298, 9.544, 19.762], [-0.754, 7.76, 19.747], [-0.124, 3.242, 19.727], [-5.203, 6.836, 19.731], [-2.662, 5.047, 19.723]]}}], "notes_on_the_results": {"notes": ["in cells 1, 2 and 3 the two interfaces together are rich in the semiconductor's anions, as the search could choose among a face's endings and add atoms; a real contact with fewer to draw on could have another barrier", "the search could add or remove atoms at the chemical potentials given, as if from a reservoir, and the interface energy includes what that gained; had the two crystals been their only source, with pure elements left over, the same cells would give 2.38 J/m², or less if those elements reacted in turn", "the calculated gap is 0.2 to 0.4 eV narrower than the measured one"]}, "run_times": ["structure search with the learned potential PET-MAD, 4 runs (87 to 133 atoms): 361 to 733 s each on 16 vCPUs (AMD EPYC, Intel Xeon).", "r²SCAN relaxation in our DFT code, 3 runs (87 to 133 atoms): 162 to 270 s each on 16 vCPUs (AMD EPYC).", "r²SCAN single point in our DFT code (87 atoms): 284 s on 16 vCPUs (AMD EPYC).", "r²SCAN single point in our DFT code, 2 runs (125 to 133 atoms): 246 to 267 s each on 16 vCPUs (AMD EPYC)."]}